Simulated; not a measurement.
{"formula": "TiO", "space_group": "P-62m", "property": "vacancy", "of": {"defect": "Ti vacancy", "site": ["Ti", "2d", "1/3", "2/3", 0.5], "charge": 0}, "method": {"name": "r²SCAN+U (U = 1.4 eV on Ti) supercell, relaxed in a fixed cell", "program": "dft"}, "notes": ["It is in an antiferromagnetic supercell of 96 atoms that repeats every 10.0 Å.", "No start put an electron or a hole on a chosen atom, so a lower state in which one is trapped may have been missed.", "With a U, the energy of elemental Ti has a shift that is fitted to measured formation enthalpies.", "An element's sites are numbered in the order in which the structure lists them.", "The remaining notes are on the crystal's structure and ground state.", "r²SCAN+U can choose the wrong magnetic order, or give one to a crystal that really has none.", "A U can give moments to a compound with one d electron that really has none, as it does the metal SrVO₃, and VO₂, whose ions really pair."], "caution": "Some of these results are doubtful; see the notes after them.", "values": {"formation_energy_with_its_atom_put_in_its_element_eV": 1.49, "the_same_with_no_atom_moved_eV": 2.14, "element_as": "Ti's fitted energy", "change_of_net_moment_muB": 2.3}, "structure": {"cell": {"a": 5.009, "c": 2.893}, "sites": [["Ti", "1a", 0, 0, 0], ["Ti", "2d", "1/3", "2/3", 0.5], ["O", "3f", 0.3917, 0, 0]], "relaxed_in": "r²SCAN+U (U = 1.4 eV on Ti)", "starting_structure": "a calculated one from the Materials Project"}, "ground_state": {"method": "r²SCAN+U", "program": "dft", "energy_above_hull_meV_per_atom": 13, "magnetic_order": "antiferromagnetic"}, "notes_on_the_results": {"notes": ["Of the sites that DFT relaxed, the cheapest is Ti2.", "Relaxing moves the nearest atoms: 6 O by 0.07 Å outwards on average.", "A learned potential (PET-OMat) gave DFT its first guesses, and found no other low minimum by pushing the atoms around this vacancy. Also relaxed: Ti1, 1.31 eV higher (its largest move is Ti's 0.09 Å).", "The crystal lies above a mixture that has elemental Ti, so Ti's chemical potential in it may be above the element's, which would raise the energy by as much.", "The remaining notes are on the crystal's structure and ground state.", "The lowest calculated mixture of competing phases rests on the fitted energy of Ti, with which that metal's compounds are usually off by 0.1 eV for each of its atoms, and seldom by over 0.3. Alloys and other metal-rich compounds of Ti are left out in r²SCAN+U, and one of them might lower the mixture.", "The crystal comes out as a metal with its U, which suits insulators: a U favours moments, and an order of charges or orbitals that would open a gap can be missed."]}, "run_times": {"this_property": ["The learned potential PET-OMat, relaxations of a supercell with a vacancy (95 atoms, 2 defect positions): 38 s on 16 vCPUs (Intel Xeon).", "r²SCAN+U relaxation in a fixed cell, 3 runs (3×3×3 k-mesh, spin-polarised, 4 steps): from 20 min (95 atoms) to 30 min (96 atoms) on 16 vCPUs (AMD EPYC), summing to 72 min.", "r²SCAN+U single point, 3 runs (spin-polarised): from 30 s (12 atoms, 1,440 k-points) to 9.1 min (95 atoms, 3×3×3 k-mesh) on 16 vCPUs (AMD EPYC), summing to 15 min.", "r²SCAN+U single point (12 atoms, 6×6×6 k-mesh, spin-polarised): 28 s on 4 vCPUs (Intel Xeon).", "r²SCAN+U single point (95 atoms, 180 k-points, spin-polarised): 18 min on 32 vCPUs (Intel Xeon).", "Together these used 33 vCPU-hours.", "Its runs, timed or not, include those on the perfect crystal, but not any shared ones behind its element's energy."]}}